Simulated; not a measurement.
{"formula": "Ti6Pd5Sn", "space_group": "Immm", "property": "plasma frequency and Fermi velocity", "method": {"name": "r²SCAN", "program": "The DFT code and BoltzTraP2 26.3.1", "known_error": "In our tests on 28 metals, its plasma frequencies missed the measured ones by 13% in the median and were mostly too high, most of all in the magnets Fe and FeSn, at 1.7 and 2.6 times the measured."}, "notes": ["BoltzTraP2 interpolated the bands from 1686 irreducible k-points. The sums over the Fermi surface are at 300 K, without spin–orbit coupling. The plasma frequency is Drude's, unscreened. All electrons are taken to have one mean free path λ, which isn't calculated. Correlations that make electrons heavier are left out.", "These are the figures of the magnetic order that is given, and can change much with that order.", "The remaining notes are on the crystal's structure and ground state.", "r²SCAN can give a metal moments that are too large, or that the real one lacks, and can choose the wrong order."], "values": {"plasma_frequency_eV": 3.39, "rms_fermi_velocity_1e5_m_per_s": 2.82, "resistivity_times_mean_free_path_1e-16_ohm_m2": 13.2, "lowest_plasma_frequency_eV": 3.2, "highest_plasma_frequency_eV": 3.59, "resistivity_times_mean_free_path_along_best_axis_1e-16_ohm_m2": 12.8, "resistivity_times_mean_free_path_along_worst_axis_1e-16_ohm_m2": 13.9}, "structure": {"cell": {"a": 4.012, "b": 7.98, "c": 12.032}, "sites": [["Ti", "4g", 0, 0.2322, 0], ["Ti", "8l", 0, 0.2598, 0.3303], ["Pd", "2b", 0, 0.5, 0.5], ["Pd", "4i", 0, 0, 0.1699], ["Pd", "4j", 0.5, 0, 0.3345], ["Sn", "2c", 0.5, 0.5, 0]], "relaxed_in": "r²SCAN", "starting_structure": "a calculated one from the Alexandria database"}, "ground_state": {"method": "r²SCAN", "program": "dft", "energy_above_hull_meV_per_atom": 36, "magnetic_order": "antiferromagnetic"}, "notes_on_the_results": {"notes": ["The plasma frequency is 3.59 eV along b, 3.38 along a and 3.20 along c, with a root mean square of 3.39. On their own k-mesh, these sums have 0.89 states per eV and atom at the Fermi level.", "The resistivity times λ is 12.8 × 10⁻¹⁶ Ω m² along a, 12.9 along b and 13.9 along c, with a harmonic mean of 13.2."]}, "run_times": {"this_property": ["r²SCAN single point with band energies, 20 runs (24 atoms, 288 k-points, spin-polarised): from 77 s (bands at 46 k-points) to 3.6 min (bands at 281 k-points) on 16 vCPUs (AMD EPYC), summing to 51 min.", "BoltzTraP2, band interpolation and Boltzmann transport, 5 runs (24 atoms, 28 bands): from 5 s (265 irreducible k-points) to 19 s (1,686 irreducible k-points) on 4 vCPUs (AMD EPYC), summing to 46 s.", "Together these used 14 vCPU-hours."]}}